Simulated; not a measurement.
{"formula": "Rb5I4Br", "space_group": "Immm", "property": "band gap", "method": {"name": "HSE06, without phonons or spin–orbit coupling, but for the values that name the coupling", "program": "dft"}, "notes": ["The change that spin–orbit coupling makes to the gap is from HSE06 made self-consistent with it."], "structure": {"cell": {"a": 5.09, "b": 7.226, "c": 25.522}, "sites": [["Rb", "2a", 0, 0, 0], ["Rb", "4i", 0, 0, 0.2022], ["Rb", "4i", 0, 0, 0.4078], ["I", "4j", 0.5, 0, 0.1001], ["I", "4j", 0.5, 0, 0.3043], ["Br", "2d", 0.5, 0, 0.5]], "relaxed_in": "r²SCAN+rVV10", "starting_structure": "a calculated one from the Alexandria database"}, "values": {"band_gap_eV": 4.91, "gap_type": "direct", "valence_top_at": "Γ", "conduction_bottom_at": "Γ", "least_direct_gap_eV": 4.91, "band_gap_with_spin_orbit_eV": 4.59, "least_direct_gap_with_spin_orbit_eV": 4.59}, "ground_state": {"method": "r²SCAN+rVV10", "program": "dft", "energy_above_hull_meV_per_atom": 5, "band_gap_eV": 4.4, "band_gap_with_spin_orbit_eV": 4.1, "magnetic_order": "none"}, "notes_on_the_results": {"on_the_method": {"known_error": "In our tests on ten ionic halides to which it gave 4 to 6 eV, HSE06 was 1.1 to 2.6 eV narrower than the measured band gap."}}, "run_times": {"this_property": ["HSE06 single point with band energies (10 atoms, 15 k-points, bands at 5 k-points): 12 s on 16 vCPUs (AMD EPYC).", "HSE06 single point (10 atoms, 15 k-points): 8 s on 16 vCPUs (Intel Xeon).", "HSE06+SOC single point (10 atoms, 15 k-points): 47 s on 16 vCPUs (Intel Xeon).", "Together these used 18 vCPU-minutes."]}}